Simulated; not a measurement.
{"material": "amorphous In₀.₈Ti₀.₂O₁.₆ on GaN", "family": "amorphous insulators on GaN and silicon carbide", "design": {"channel": "GaN", "host": "In", "guest": "Ti", "share": 0.2, "nitrogen": 0}, "what": "one cell of amorphous In₀.₈Ti₀.₂O₁.₆", "formula": "In36Ti9O72", "method": "Quenched from the melt with the learned potential PET-MAD, which also gave the vibrations, and relaxed with its cell in r²SCAN (our DFT code). The gap with vibrations is from one snapshot, so its difference from the gap at rest is noisy. A gap is at Γ. It passes over one filled level for every 20 anions, and up to as many empty ones that are spread over fewer than ten atoms. The optical permittivity is from r²SCAN in VASP.", "check_against_measurements": {"summary": "Barriers for holes were compared with 18 photoemission values from three groups, mostly of simple oxides on GaN. A change of insulator within one group's values was 0.63 eV off, against 1.03 eV for predicting no change, but among the metal oxides alone it was hardly better than predicting no change. Barriers for electrons failed the same check (1.6 eV off, no better than no change), and oxynitrides, the interface's own dipole and the other properties are unchecked.", "properties": {"barrier for holes": {"bar": "missed, with an error in a change of 0.63 eV, where 0.5 was allowed and predicting no change gives 1.03", "least_change_taken_as_resolved": "0.65 eV"}}, "failed": {"barrier for electrons": "an error in a change of 1.63 eV, against a bar of 0.50 and 1.60 for predicting no change"}}, "known_limit": "Against 12 measured cases on GaN and SiC, ten of this method's conduction edges were within about 0.8 eV, as often high as low. MgO's was about 3 eV too low, and that of an oxide of Al and Ti 1.5 eV too high. So a change in the barrier for electrons between insulators was no better than predicting none.", "caveats": ["By our own rule, a cell is partly crystallised if its cations' strongest Bragg peak is over half a perfect crystal's. Glassy ones have 0.15 to 0.4 of it, and some lie between.", "The hybrid's gaps of these glasses can miss those of real films by about 2 eV either way. Silica's is 9.9 eV against a measured 8.9 (Afanas'ev and Stesmans, 2000), and MgO's barriers on GaN are 2.3 eV for holes and 0.1 for electrons, against a measured 1.2 and 2.8 (Supardan and colleagues, 2019)."], "quench_ps": 14.4, "partly_crystallised": false, "density_g_cm3": 6.015, "optical_permittivity_zz": 4.459, "gap_ev": {"r2scan": 1.972, "hse06": 2.942, "dielectric_dependent_pbe0": 3.439, "dielectric_dependent_pbe0_with_vibrations": 3.186}, "cations": {"In": {"anions_around": 5.528, "median_bond_angstrom": 2.158}, "Ti": {"anions_around": 5.222, "median_bond_angstrom": 1.943}}, "largest_force_left_ev_angstrom": 0.025, "structure_from_learned_potential": {"lattice_angstrom": [[11.601, 0.0, 0.0], [0.0, 11.601, 0.0], [0.0, 0.0, 11.601]], "sites_fractional": [["O", 0.4296, 0.4258, 0.9968], ["O", 0.1328, 0.9664, 0.2283], ["O", 0.5935, 0.4329, 0.7978], ["O", 0.0722, 0.4234, 0.7123], ["In", 0.0862, 0.8639, 0.4639], ["O", 0.7074, 0.7126, 0.1171], ["O", 0.8397, 0.1278, 0.1789], ["In", 0.2474, 0.3758, 0.3257], ["In", 0.2861, 0.0652, 0.2311], ["In", 0.2597, 0.9676, 0.6998], ["O", 0.242, 0.8583, 0.5493], ["In", 0.5311, 0.641, 0.4943], ["In", 0.0595, 0.513, 0.1249], ["O", 0.8058, 0.0465, 0.8682], ["In", 0.9622, 0.1135, 0.8156], ["O", 0.6516, 0.9264, 0.2502], ["In", 0.9088, 0.3785, 0.6542], ["In", 0.9918, 0.3259, 0.392], ["In", 0.7612, 0.4919, 0.4447], ["In", 0.5038, 0.3555, 0.3026], ["O", 0.8801, 0.5681, 0.7457], ["O", 0.3933, 0.3414, 0.4505], ["O", 0.789, 0.0445, 0.3885], ["O", 0.1178, 0.7409, 0.33], ["In", 0.7591, 0.9028, 0.7679], ["In", 0.3796, 0.2022, 0.7876], ["O", 0.8304, 0.5898, 0.287], ["O", 0.9658, 0.678, 0.1125], ["O", 0.6214, 0.4374, 0.1657], ["O", 0.2866, 0.7889, 0.759], ["O", 0.8579, 0.7962, 0.3516], ["In", 0.6644, 0.279, 0.7075], ["O", 0.5866, 0.4965, 0.3851], ["Ti", 0.325, 0.6969, 0.61], ["Ti", 0.8605, 0.0875, 0.5369], ["O", 0.3454, 0.6241, 0.462], ["In", 0.513, 0.0275, 0.9589], ["In", 0.3745, 0.1802, 0.5187], ["O", 0.5474, 0.8489, 0.9929], ["O", 0.0601, 0.7097, 0.8219], ["O", 0.8128, 0.8136, 0.9329], ["O", 0.692, 0.9044, 0.5995], ["O", 0.9326, 0.3653, 0.1043], ["O", 0.0804, 0.4773, 0.2988], ["O", 0.2582, 0.2069, 0.6542], ["In", 0.7039, 0.8727, 0.4208], ["Ti", 0.6402, 0.7339, 0.9563], ["O", 0.509, 0.2055, 0.6616], ["O", 0.0185, 0.2741, 0.9031], ["O", 0.1145, 0.0172, 0.7889], ["O", 0.4113, 0.9985, 0.1196], ["O", 0.2229, 0.1467, 0.0685], ["Ti", 0.4029, 0.9199, 0.4624], ["In", 0.9059, 0.6554, 0.9153], ["Ti", 0.2034, 0.7331, 0.876], ["O", 0.2132, 0.5824, 0.6379], ["Ti", 0.69, 0.0788, 0.2295], ["O", 0.0005, 0.0142, 0.4538], ["O", 0.9293, 0.2301, 0.5467], ["O", 0.3129, 0.0574, 0.4066], ["O", 0.1861, 0.8385, 0.9943], ["In", 0.2261, 0.3898, 0.619], ["In", 0.9863, 0.6224, 0.3873], ["O", 0.587, 0.9982, 0.7811], ["In", 0.357, 0.5676, 0.0768], ["O", 0.0587, 0.2074, 0.2668], ["O", 0.3651, 0.8494, 0.3208], ["O", 0.9452, 0.4873, 0.5059], ["O", 0.276, 0.5942, 0.9089], ["O", 0.7002, 0.6334, 0.5493], ["O", 0.8991, 0.0108, 0.6669], ["O", 0.0086, 0.5066, 0.9487], ["O", 0.1878, 0.3819, 0.0576], ["O", 0.8195, 0.3474, 0.3514], ["In", 0.3497, 0.2771, 0.0576], ["In", 0.2993, 0.676, 0.3009], ["In", 0.1835, 0.0146, 0.9557], ["In", 0.8355, 0.9897, 0.031], ["O", 0.6615, 0.0531, 0.0722], ["O", 0.3062, 0.3824, 0.7909], ["In", 0.7707, 0.3154, 0.1868], ["In", 0.1455, 0.4109, 0.8799], ["O", 0.4531, 0.6825, 0.1764], ["In", 0.0975, 0.8067, 0.1541], ["O", 0.0085, 0.0643, 0.0026], ["In", 0.6147, 0.605, 0.2351], ["O", 0.7829, 0.5175, 0.9478], ["O", 0.6168, 0.2151, 0.261], ["O", 0.3546, 0.2504, 0.2345], ["In", 0.9684, 0.0399, 0.2795], ["Ti", 0.8701, 0.3778, 0.9419], ["O", 0.6689, 0.7283, 0.7982], ["In", 0.4989, 0.8575, 0.1877], ["O", 0.0012, 0.7249, 0.5369], ["O", 0.4506, 0.797, 0.5564], ["Ti", 0.5829, 0.0273, 0.6263], ["O", 0.3603, 0.4883, 0.2473], ["O", 0.1558, 0.3316, 0.4681], ["O", 0.7439, 0.3035, 0.006], ["O", 0.2041, 0.6444, 0.1419], ["In", 0.0351, 0.61, 0.6644], ["O", 0.5451, 0.9876, 0.4553], ["O", 0.9154, 0.8913, 0.1614], ["O", 0.5949, 0.7391, 0.355], ["In", 0.7016, 0.569, 0.7154], ["O", 0.472, 0.207, 0.9421], ["In", 0.6158, 0.434, 0.9831], ["In", 0.4278, 0.5171, 0.8231], ["O", 0.4454, 0.6067, 0.6714], ["O", 0.4073, 0.0184, 0.6121], ["O", 0.3406, 0.0323, 0.8573], ["Ti", 0.8403, 0.7415, 0.206], ["O", 0.7088, 0.133, 0.603], ["O", 0.828, 0.2992, 0.7965], ["O", 0.5404, 0.609, 0.9546], ["O", 0.7347, 0.4095, 0.6076], ["In", 0.0547, 0.2259, 0.0853]]}, "structure_after_r2scan": {"lattice_angstrom": [[11.461, 0.142, -0.053], [0.142, 11.649, -0.334], [-0.053, -0.334, 11.83]], "sites_fractional": [["O", 0.4293, 0.4234, 0.9987], ["O", 0.1386, 0.9696, 0.2118], ["O", 0.5925, 0.4284, 0.8003], ["O", 0.0687, 0.4249, 0.7171], ["In", 0.0714, 0.871, 0.4688], ["O", 0.7072, 0.7148, 0.1215], ["O", 0.8418, 0.1309, 0.1771], ["In", 0.2569, 0.3887, 0.3365], ["In", 0.2807, 0.082, 0.2312], ["In", 0.2624, 0.9584, 0.705], ["O", 0.2336, 0.8884, 0.5403], ["In", 0.5373, 0.6577, 0.4842], ["In", 0.0597, 0.5115, 0.1285], ["O", 0.8211, 0.0134, 0.8536], ["In", 0.9666, 0.1046, 0.8148], ["O", 0.6342, 0.9388, 0.2542], ["In", 0.9053, 0.3838, 0.6548], ["In", 0.9983, 0.3318, 0.3869], ["In", 0.7622, 0.4924, 0.4487], ["In", 0.5083, 0.3608, 0.3013], ["O", 0.8701, 0.5702, 0.7423], ["O", 0.4065, 0.3391, 0.4494], ["O", 0.7822, 0.0532, 0.3794], ["O", 0.1161, 0.7467, 0.3331], ["In", 0.733, 0.8789, 0.7734], ["In", 0.3788, 0.1929, 0.7879], ["O", 0.8302, 0.5988, 0.2865], ["O", 0.9683, 0.677, 0.1172], ["O", 0.6249, 0.4369, 0.1624], ["O", 0.2796, 0.7799, 0.7498], ["O", 0.8662, 0.8081, 0.351], ["In", 0.6655, 0.2808, 0.7019], ["O", 0.5909, 0.5047, 0.3799], ["Ti", 0.3357, 0.6755, 0.6172], ["Ti", 0.8662, 0.1041, 0.5276], ["O", 0.3492, 0.6148, 0.4638], ["In", 0.5093, 0.0244, 0.9641], ["In", 0.38, 0.184, 0.5203], ["O", 0.5416, 0.8457, 0.9976], ["O", 0.0547, 0.6995, 0.8231], ["O", 0.8013, 0.798, 0.9387], ["O", 0.7, 0.9033, 0.6026], ["O", 0.934, 0.3674, 0.1042], ["O", 0.0844, 0.4822, 0.3014], ["O", 0.2584, 0.2092, 0.651], ["In", 0.7057, 0.8884, 0.4179], ["Ti", 0.6365, 0.7287, 0.965], ["O", 0.5096, 0.2028, 0.6655], ["O", 0.0199, 0.2673, 0.9021], ["O", 0.1163, 0.998, 0.799], ["O", 0.4019, 0.9967, 0.1198], ["O", 0.2235, 0.1501, 0.0655], ["Ti", 0.3884, 0.9207, 0.4694], ["In", 0.9031, 0.6462, 0.9134], ["Ti", 0.2011, 0.7293, 0.8694], ["O", 0.2106, 0.575, 0.6368], ["Ti", 0.6921, 0.0801, 0.2287], ["O", 0.9986, 0.0246, 0.4378], ["O", 0.9251, 0.2485, 0.5298], ["O", 0.3284, 0.0623, 0.3992], ["O", 0.1856, 0.8302, 0.9932], ["In", 0.2214, 0.3865, 0.6255], ["In", 0.9849, 0.6283, 0.3884], ["O", 0.5819, 0.9954, 0.7838], ["In", 0.3611, 0.5705, 0.0789], ["O", 0.068, 0.2072, 0.2621], ["O", 0.3648, 0.8426, 0.3306], ["O", 0.9464, 0.4968, 0.5089], ["O", 0.2774, 0.5979, 0.9115], ["O", 0.6987, 0.6334, 0.5558], ["O", 0.9307, 0.0486, 0.6479], ["O", 0.0046, 0.5008, 0.9521], ["O", 0.1878, 0.3847, 0.0551], ["O", 0.825, 0.357, 0.3426], ["In", 0.3487, 0.2803, 0.0592], ["In", 0.2981, 0.6734, 0.3088], ["In", 0.1867, 0.006, 0.9634], ["In", 0.8379, 0.9829, 0.0223], ["O", 0.6664, 0.0455, 0.0686], ["O", 0.3046, 0.378, 0.7956], ["In", 0.7736, 0.3135, 0.181], ["In", 0.1427, 0.4044, 0.8812], ["O", 0.4575, 0.6824, 0.1828], ["In", 0.1032, 0.8029, 0.1558], ["O", 0.0059, 0.0633, 0.0031], ["In", 0.6267, 0.6062, 0.2359], ["O", 0.7807, 0.512, 0.9487], ["O", 0.6195, 0.2196, 0.2541], ["O", 0.3545, 0.2574, 0.2325], ["In", 0.9738, 0.0437, 0.2678], ["Ti", 0.8701, 0.3733, 0.9396], ["O", 0.6483, 0.7214, 0.8037], ["In", 0.4887, 0.8588, 0.1901], ["O", 0.0048, 0.7302, 0.5409], ["O", 0.4365, 0.793, 0.5647], ["Ti", 0.5832, 0.0273, 0.6299], ["O", 0.3637, 0.4918, 0.2491], ["O", 0.1621, 0.3361, 0.4665], ["O", 0.7484, 0.297, 0.0005], ["O", 0.2059, 0.6426, 0.1474], ["In", 0.0274, 0.6101, 0.6594], ["O", 0.5425, 0.9789, 0.473], ["O", 0.9122, 0.892, 0.1581], ["O", 0.6075, 0.746, 0.3559], ["In", 0.6853, 0.5654, 0.7128], ["O", 0.4703, 0.203, 0.9435], ["In", 0.6159, 0.4288, 0.9833], ["In", 0.425, 0.5103, 0.8287], ["O", 0.4518, 0.5914, 0.6779], ["O", 0.4042, 0.0224, 0.6196], ["O", 0.3413, 0.0282, 0.8609], ["Ti", 0.8435, 0.747, 0.2063], ["O", 0.7105, 0.1305, 0.6009], ["O", 0.8295, 0.3013, 0.7909], ["O", 0.5372, 0.6046, 0.9609], ["O", 0.7281, 0.4088, 0.6037], ["In", 0.0537, 0.226, 0.0837]]}, "run_times": ["r²SCAN and HSE06 on the channel's crystal in our DFT code (4 atoms): 11 s on 16 vCPUs (Intel Xeon).", "melt, quench and vibrations of the glass with PET-MAD, 6 runs (117 atoms): 2,919 to 3,316 s each on 4 vCPUs (AMD EPYC).", "r²SCAN relaxation of the glass in our DFT code, 6 runs (117 atoms): 172 to 987 s each on 16 vCPUs (AMD EPYC, Intel Xeon).", "levels of the glass in our DFT code, once with HSE06 and twice with dielectric-dependent PBE0, 6 runs (117 atoms): 412 to 1,124 s each on 16 vCPUs (AMD EPYC, Intel Xeon).", "melt and quench of the insulator on the channel with PET-MAD, 10 runs (294 atoms): 787 to 2,354 s each on 16 vCPUs (AMD EPYC, Intel Xeon).", "r²SCAN relaxation of the stack in our DFT code, 10 runs (384 atoms): 371 to 877 s each on 16 vCPUs (AMD EPYC, Intel Xeon)."]}